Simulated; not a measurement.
{"formula": "SrMg30TiO32", "space_group": "P4/mmm", "property": "band gap", "method": {"name": "HSE06, without phonons or spin–orbit coupling", "program": "dft", "known_error": "In our tests on seven magnetic oxides of Ti or V, HSE06's gap was 0.9 to 2.2 eV wider than the measured one."}, "notes": ["Whether the gap is direct is left open, since the calculated cell is nearly 32 copies of a smaller one, whose bands it folds together.", "HSE06 can hold up moments and open a false gap in a compound that is really a metal, as many with one d electron or a mixed valence are.", "The remaining notes are on the crystal's structure and ground state.", "r²SCAN+U can choose the wrong magnetic order, or give one to a crystal that really has none."], "caution": "The crystal's structure or ground state is in some doubt; see the notes after the results.", "structure": {"cell": {"a": 8.507, "c": 8.526}, "sites": [["Sr", "1a", 0, 0, 0], ["Mg", "1b", 0, 0, 0.5], ["Mg", "1d", 0.5, 0.5, 0.5], ["Mg", "2e", 0, 0.5, 0.5], ["Mg", "2f", 0, 0.5, 0], ["Mg", "4j", 0.253, 0.253, 0], ["Mg", "4k", 0.2506, 0.2506, 0.5], ["Mg", "8s", 0.2553, 0, 0.2556], ["Mg", "8t", 0.2504, 0.5, 0.2519], ["Ti", "1c", 0.5, 0.5, 0], ["O", "2g", 0, 0, 0.2703], ["O", "2h", 0.5, 0.5, 0.2611], ["O", "4i", 0, 0.5, 0.2543], ["O", "4l", 0.27, 0, 0], ["O", "4m", 0.2533, 0, 0.5], ["O", "4n", 0.2482, 0.5, 0], ["O", "4o", 0.2493, 0.5, 0.5], ["O", "8r", 0.2498, 0.2498, 0.2495]], "relaxed_in": "r²SCAN+U (U = 1.4 eV on Ti)", "starting_structure": "a calculated one from the Materials Project"}, "values": {"band_gap_eV": 1.72, "gap_type": null, "least_direct_gap_eV": null, "sizes_of_the_largest_moments_within_atomic_spheres_μB": {"Ti": 1.31}}, "ground_state": {"method": "r²SCAN+U", "program": "dft", "energy_above_hull_meV_per_atom": 62, "band_gap_eV": 1.41, "magnetic_order": "ferromagnetic", "kind_of_order_is_decided_in_this_method": false}, "notes_on_the_results": {"notes": ["The remaining notes are on the crystal's structure and ground state.", "The lowest calculated mixture of competing phases rests on the fitted energy of Ti, with which that metal's compounds are usually off by 0.1 eV for each of its atoms, and seldom by over 0.3. Alloys and other metal-rich compounds of Ti are left out in r²SCAN+U, and one of them might lower the mixture.", "The magnetic order is undecided, since the lowest states are too close to rank with confidence. The spins lie 8.5 Å or more apart and hardly couple, so they would be paramagnetic at all but the lowest temperatures."]}, "run_times": {"this_property": ["HSE06 single point with band energies, 2 runs (64 atoms, 8 k-points, bands at 4 k-points, spin-polarised): 63 to 84 s each on 32 vCPUs (Intel Xeon).", "PBEsol+U single point, 2 runs (64 atoms, 4 k-points, spin-polarised): 12 to 25 s each on 4 vCPUs.", "PBEsol+U search for the lowest filling of the orbitals (64 atoms, 4 k-points, spin-polarised, light settings): 65 s on 16 vCPUs (Intel Xeon).", "Together these used 98 vCPU-minutes."]}}